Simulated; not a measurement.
{"formula": "La9In2Al", "space_group": "P4/mmm", "property": "relaxed structure and formation energy", "method": {"name": "r²SCAN", "program": "dft", "known_error": "On alloys and other crystals with few anions or none in our tests, it missed measured formation enthalpies by 0.05 eV per atom and volumes by 1.5% on average. Its competing phases and elements may have used any of our builds. Put on one zero, their energies agreed within 0.13 meV per atom in nine of ten, but about one magnetic run in fifty ended in another state."}, "notes": ["A learned potential took the relaxation's first steps, and DFT finished it. No distortion of lower symmetry was looked for, except any that an order of spins or orbitals brings, so the crystal may be unstable against one.", "The hull is built from a list of measured and predicted phases of these elements, in the same method. Most of those were relaxed by a learned potential and then loosely by DFT, which in a few left the potential's cell as it was.", "The states at the Fermi level are averaged over about 0.1 eV.", "A label such as La1 counts that element's sites, in the structure's order.", "The formation energy is relative to double hcp La, tetragonal In and fcc Al.", "Our list of phases has no other structure of this formula, so none was compared."], "caution": "Some of these results are doubtful; see the notes after them.", "structure": {"cell": {"a": 5.046, "c": 15.173}, "sites": [["La", "1a", 0, 0, 0], ["La", "2e", 0, 0.5, 0.5], ["La", "2g", 0, 0, 0.3302], ["La", "4i", 0, 0.5, 0.1619], ["In", "2h", 0.5, 0.5, 0.3321], ["Al", "1c", 0.5, 0.5, 0]], "relaxed_in": "r²SCAN", "before_relaxation": {"source": "a calculated one from the Alexandria database", "space_group": "P4/mmm", "cell": {"a": 5.032, "c": 15.089}, "sites": [["La", "1a", 0, 0, 0], ["La", "2e", 0, 0.5, 0.5], ["La", "2g", 0, 0, 0.3301], ["La", "4i", 0, 0.5, 0.1614], ["In", "2h", 0.5, 0.5, 0.3316], ["Al", "1c", 0.5, 0.5, 0]]}}, "values": {"formation_energy_eV_per_atom": -0.33, "energy_above_hull_meV_per_atom": 17, "cohesive_energy_eV_per_atom": 3.98, "band_gap_eV": 0.0, "states_at_fermi_level_per_eV_per_atom": 1.3, "unenhanced_sommerfeld_coefficient_mJ_per_K2_per_mol_of_atoms": 3.06, "density_g_per_cm3": 6.48, "volume_Å3_per_atom": 32.2, "magnetic_order": "ferromagnetic", "kind_of_order_is_decided_in_this_method": false, "net_moment_μB_per_formula_unit": 1.92, "dimensions_of_bonding": 3, "is_polar": false, "nearest_neighbours_Å": {"La–Al": 3.52, "La–La": 3.52, "La–In": 3.57}, "neighbours": {"La1": "8 La at 3.52 Å and 4 Al at 3.57 Å [cuboctahedron]", "La2": "8 La (4 at 3.57 and 4 at 3.61 Å) and 4 In at 3.59 Å [cuboctahedron]", "La3": "4 In at 3.57 Å and 8 La (4 at 3.59 and 4 at 3.61 Å) [cuboctahedron]", "La4": "8 La (2 at 3.52, 4 at 3.57 and 2 at 3.59 Å), 2 Al at 3.52 Å and 2 In at 3.61 Å [cuboctahedron]", "In": "12 La (4 at 3.57, 4 at 3.59 and 4 at 3.61 Å) [cuboctahedron]", "Al": "12 La (8 at 3.52 and 4 at 3.57 Å) [cuboctahedron]"}, "lowest_mixture_of_other_formulas": [{"formula": "La3In", "space_group": "P6_3/mmc", "share_of_atoms": 0.667, "formation_energy_eV_per_atom": -0.392, "structure_is_by_analogy": true}, {"formula": "La3Al", "space_group": "P6_3/mmc", "share_of_atoms": 0.333, "formation_energy_eV_per_atom": -0.259, "structure_is_from": "the Materials Project"}], "energy_above_that_mixture_meV_per_atom": 17}, "notes_on_the_results": {"notes": ["The La₃In in the mixture lies 6 meV per atom below a measured form, which is in space group Pm-3m (COD 1538828).", "The relaxed crystal is itself among the listed phases, one from Alexandria.", "The magnetic order is undecided, since the lowest states are too close to rank with confidence. DFT often gives a metal weak moments that the real one lacks, so this one's may not be real."]}, "run_times": {"relaxation_and_ground_state": ["The learned potential PET-MAD, first guess at the structure, which DFT may not use (12 atoms): 10 s on 4 vCPUs (Intel Xeon).", "r²SCAN single point, 67 runs (12 atoms): from 12 s (100 k-points, light settings) to 2.2 min (100 k-points, spin-polarised, light settings) on 4 vCPUs (AMD EPYC), summing to 86 min.", "r²SCAN single point, 9 runs (spin-polarised): from 20 s to 56 s (both of those: 24 atoms, 75 k-points, light settings) on 16 vCPUs (AMD EPYC), summing to 5.2 min.", "r²SCAN relaxation, 2 runs (12 atoms, 128 k-points, spin-polarised, 4 steps): 31 to 34 s each on 16 vCPUs (AMD EPYC).", "r²SCAN single point with band energies (12 atoms, 256 k-points, bands at 78 k-points, spin-polarised): 60 s on 16 vCPUs (AMD EPYC).", "Together these used 7.7 vCPU-hours."]}}